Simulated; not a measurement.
{"formula": "Ag5PuBr12", "space_group": "C2/m", "property": "magnetic ground state among collinear orders", "method": {"name": "r²SCAN+rVV10", "program": "dft", "known_error": "On compounds of Ce, Yb and the actinides in our tests, it told rightly whether a magnet has a net moment or is an antiferromagnet in 29 of 41, and gave moments to 30 of 43 that have no magnetic order."}, "notes": ["The moments are spins alone, and a site's is that within a sphere whose radius is about 0.4 of its atom's shortest bond.", "A label such as Ag1 counts that element's sites, in the structure's order.", "The values with spin–orbit coupling rest on a further run, with no atom moved and the spins started along c. All the others leave it out. A small change in an actinide's spin doesn't show that the coupling matters little.", "A partly filled 5f shell has several states in r²SCAN, and a calculation can end in one that is up to 0.1 eV per atom above the lowest, with another gap and another ranking of the magnetic orders.", "The moments on plutonium are the spins alone, without the orbital moment, which opposes the spin and is usually as large or larger. The real moments on plutonium, and their order, may be quite different, or they may vanish. With five 5f electrons plutonium's real moment is about 1 μB at most, and with six it is zero, so a larger spin here doesn't mean a larger real moment.", "r²SCAN puts the filled 5f levels of plutonium too high and the empty ones too low, so the real gap may be much wider than r²SCAN's, as it was by 1.5 to 2 eV in our tests of three dioxides."], "caution": "Some of these results are doubtful; see the notes after them.", "structure": {"cell": {"a": 6.688, "b": 12.122, "c": 12.561, "beta": 97.3}, "sites": [["Ag", "2a", 0, 0, 0], ["Ag", "4g", 0, 0.3332, 0], ["Ag", "4h", 0, 0.1621, 0.5], ["Pu", "2d", 0, 0.5, 0.5], ["Br", "4i", 0.1391, 0, 0.3634], ["Br", "4i", 0.2788, 0, 0.877], ["Br", "8j", 0.129, 0.3365, 0.3686], ["Br", "8j", 0.222, 0.1672, 0.1238]], "relaxed_in": "r²SCAN+rVV10", "starting_structure": "a calculated one from the Alexandria database"}, "values": {"magnetic_order": "antiferromagnetic", "kind_of_order_is_decided_in_this_method": true, "net_moment_μB_per_formula_unit": 0.0, "site_moments_μB": {"Ag1": [0.26, -0.26], "Ag2": [0.28, -0.28], "Pu": [4.14, -4.14], "Br1": [0.05, -0.05], "Br2": [0.22, -0.22], "Br3": [0.04, -0.04], "Br4": [0.13, -0.13]}, "with_spin_orbit": {"sizes_of_spin_moments_μB": {"Ag": {"from": 0.01, "to": 0.28}, "Pu": 3.9, "Br": {"from": 0.04, "to": 0.22}}}, "without_it_on_the_same_k_points": {"sizes_of_spin_moments_μB": {"Ag": {"from": 0.01, "to": 0.29}, "Pu": 4.14, "Br": {"from": 0.04, "to": 0.22}}}}, "ground_state": {"method": "r²SCAN+rVV10", "program": "dft", "energy_above_hull_meV_per_atom": 29}, "notes_on_the_results": {"notes": ["By their coarse meshes of k-points, the list's energies can be several meV off.", "Spins are parallel out to 6.69 Å, and opposed in all of the Pu–Pu pairs at 6.92 Å. The spins form alternating (010) layers, 6.1 Å apart.", "This is the lowest state found from 20 collinear starts. The list's distances and energies, per Pu, are from rougher runs with fewer k-points, on the structure relaxed from parallel spins. With the two compared states relaxed and with the full k-points, this state lies 5.4 meV per Pu below the state whose large Pu spins are parallel. The list leaves out further states, from −4.7 up.", "The ground state's band edges weren't searched for again with spin–orbit coupling, so its gap with that may be too wide."]}}